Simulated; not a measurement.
{"formula": "La2Ni5Si4", "space_group": "Fmmm", "property": "Bader charges", "method": {"name": "r²SCAN, with Bader's analysis of the density", "program": "our DFT code", "known_error": "In our tests on over 100 crystals, our DFT code's and VASP's mean charges of an element differed by 0.01 e in the median, and by about 0.3 e at most, in perchlorates, where our DFT code's match a calculation with all the electrons."}, "notes": ["Sites are numbered by element in the order of the structure's list, and are given only where an element's atoms differ by 0.05 e or more.", "A Bader charge is not an oxidation state: in a salt it's usually smaller, and in an alloy it also counts how the atoms share the space.", "Our own script averages the atoms' charges, and gives any maximum of the density on a bond between two like atoms of a non-metal or metalloid to those atoms.", "Electrons between the atoms, as in an electride, count as an atom's unless the density has a maximum there."], "structure": {"cell": {"a": 5.533, "b": 9.836, "c": 12.83}, "sites": [["La", "8i", 0, 0, 0.3608], ["Ni", "4a", 0, 0, 0], ["Ni", "8e", 0.25, 0.25, 0], ["Ni", "8f", 0.25, 0.25, 0.25], ["Si", "16m", 0, 0.1568, 0.1289]], "relaxed_in": "r²SCAN", "starting_structure": "a calculated one from the Alexandria database"}, "values": {"mean_charges_e": {"La": 1.51, "Ni": -0.62, "Si": 0.02}, "charges_of_unlike_sites_e": {"Ni1": -0.75, "Ni2": -0.47, "Ni3": -0.71}, "mean_basin_volumes_Å3": {"La": 20.9, "Ni": 14.6, "Si": 14.9}}, "ground_state": {"method": "r²SCAN", "program": "our DFT code", "energy_above_hull_meV_per_atom": 85, "magnetic_order": "none"}, "run_times": {"this_property": ["Our DFT code, r²SCAN single point with Bader charges (11 atoms, 500 k-points): 56 s on 4 vCPUs (AMD EPYC)."]}}